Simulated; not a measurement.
{"formula": "YMg2Au2Ga2", "space_group": "R-3m", "property": "plasma frequency and Fermi velocity", "method": {"name": "r²SCAN", "program": "The DFT code and BoltzTraP2 26.3.1", "known_error": "In our tests on 28 metals, its plasma frequencies missed the measured ones by 13% in the median and were mostly too high, most of all in the magnets Fe and FeSn, at 1.7 and 2.6 times the measured."}, "notes": ["BoltzTraP2 interpolated the bands from 169 irreducible k-points. The sums over the Fermi surface are at 300 K, without spin–orbit coupling. The plasma frequency is Drude's, unscreened. All electrons are taken to have one mean free path λ, which isn't calculated. Correlations that make electrons heavier are left out."], "structure": {"cell": {"a": 4.431, "c": 24.609}, "sites": [["Y", "3a", 0, 0, 0], ["Mg", "6c", 0, 0, 0.1338], ["Au", "6c", 0, 0, 0.2489], ["Ga", "6c", 0, 0, 0.4041]], "relaxed_in": "r²SCAN", "starting_structure": "a calculated one from the Alexandria database"}, "values": {"plasma_frequency_eV": 5.13, "rms_fermi_velocity_1e5_m_per_s": 6.17, "resistivity_times_mean_free_path_1e-16_ohm_m2": 12.2, "lowest_plasma_frequency_eV": 4.9, "highest_plasma_frequency_eV": 5.24, "resistivity_times_mean_free_path_along_best_axis_1e-16_ohm_m2": 12.1, "resistivity_times_mean_free_path_along_worst_axis_1e-16_ohm_m2": 12.4}, "ground_state": {"method": "r²SCAN", "program": "dft", "energy_above_hull_meV_per_atom": 63, "magnetic_order": "none"}, "notes_on_the_results": {"notes": ["The plasma frequency is 5.24 eV in the ab plane and 4.90 along c, with a root mean square of 5.13. On their own k-mesh, these sums have 0.53 states per eV and atom at the Fermi level.", "The resistivity times λ is 12.1 × 10⁻¹⁶ Ω m² in the ab plane and 12.4 along c, with a harmonic mean of 12.2."]}, "run_times": {"this_property": ["r²SCAN single point with band energies, 2 runs (7 atoms, 392 k-points): 15 s (bands at 66 k-points) and 23 s (bands at 169 k-points) on 4 vCPUs (AMD EPYC).", "r²SCAN single point with band energies (7 atoms, 392 k-points, bands at 320 k-points): 13 s on 16 vCPUs (AMD EPYC).", "BoltzTraP2, band interpolation and Boltzmann transport, 2 runs (7 atoms, 6 bands): 11 s (66 irreducible k-points) and 12 s (169 irreducible k-points) on 4 vCPUs (AMD EPYC).", "Together these used 7.5 vCPU-minutes."]}}